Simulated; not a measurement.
{"formula": "GeHSe", "space_group": "Immm", "property": "relaxed structure and formation energy", "method": {"name": "r²SCAN+rVV10", "program": "dft", "known_error": "On layered crystals in our tests, it missed measured formation enthalpies by 0.08 eV per atom and volumes by 1.9% on average. Its competing phases and elements may have used any of our builds. Put on one zero, their energies agreed within 0.13 meV per atom in nine of ten, but about one magnetic run in fifty ended in another state."}, "notes": ["A learned potential took the relaxation's first steps, and DFT finished it. No distortion of lower symmetry was looked for, except any that an order of spins or orbitals brings, so the crystal may be unstable against one.", "The hull is built from a list of measured and predicted phases of these elements, in the same method. Most of those were relaxed by a learned potential and then loosely by DFT, which in a few left the potential's cell as it was.", "The formation energy leaves out zero-point energy, which matters with so much hydrogen.", "Our list of phases has no other structure of this formula, so none was compared."], "caution": "Some of these results are doubtful; see the notes after them.", "structure": {"cell": {"a": 4.006, "b": 4.035, "c": 15.631}, "sites": [["Ge", "4i", 0, 0, 0.1727], ["H", "4e", 0.4068, 0, 0], ["Se", "4i", 0, 0, 0.3307]], "relaxed_in": "r²SCAN+rVV10", "before_relaxation": {"source": "a calculated one from the Alexandria database", "space_group": "Immm", "cell": {"a": 4.032, "b": 4.056, "c": 17.636}, "sites": [["Ge", "4i", 0, 0, 0.1835], ["H", "4e", 0.4068, 0, 0], ["Se", "4i", 0, 0, 0.3257]]}}, "values": {"formation_energy_eV_per_atom": -0.061, "energy_above_hull_meV_per_atom": 102, "cohesive_energy_eV_per_atom": 3.09, "band_gap_eV": 0.99, "gap_is_direct": false, "least_direct_gap_eV": 1.05, "density_g_per_cm3": 4.01, "volume_Å3_per_atom": 21.06, "magnetic_order": "none", "dimensions_of_bonding": 2, "is_polar": false, "nearest_neighbours_Å": {"H–H": 0.75, "Ge–Se": 2.47}, "neighbours": {"Ge": "5 Se (1 at 2.47 and 4 at 2.84 Å) [GeSe₅ square pyramid]", "H": "1 H at 0.75 Å", "Se": "5 Ge (1 at 2.47 and 4 at 2.84 Å)"}, "shortest_distances_of_other_pairs_Å": {"Ge–Ge": 3.73}, "lowest_mixture_of_other_formulas": [{"formula": "GeSe", "space_group": "R-3m", "share_of_atoms": 0.667, "formation_energy_eV_per_atom": -0.242, "structure_is_from": "Alexandria"}, {"formula": "H2", "space_group": "I4/mmm", "share_of_atoms": 0.333, "formation_energy_eV_per_atom": -0.004, "structure_is_from": "the Materials Project"}], "energy_above_that_mixture_meV_per_atom": 102}, "notes_on_the_results": {"notes": ["Through its 5 Se, Ge shares edges with 8 Ge, and corners with 4 Ge (Ge–Se–Ge 178°).", "The strongest bonds, judged by their lengths, form layers and separate H₂ groups, and the shortest contact between those is Ge–H at 3.15 Å.", "The formation energy is relative to diamond Ge, H₂ molecules and trigonal Se.", "The GeSe in the mixture lies 29 meV per atom below a measured form, which is in space group Pnma (COD 1528768).", "No moments survive from a start with parallel spins.", "The band gap is indirect, from a point near k = (0, 0.39, 1) to a point near k = (0.4, 0, 1). The least direct gap lies at a point near k = (0.4, 0, 1). Here k is in the reciprocal axes of the conventional cell.", "At its size, the gap in r²SCAN+rVV10 is typically 20 to 40% too narrow, by our tests, and can be under half the real one."]}, "run_times": {"relaxation_and_ground_state": ["The learned potential PET-MAD, first guess at the structure, which DFT may not use (6 atoms): 10 s on 4 vCPUs (AMD EPYC).", "r²SCAN+rVV10 single point (6 atoms, 64 k-points, spin-polarised): 16 s on 4 vCPUs (Intel Xeon).", "r²SCAN+rVV10 relaxation (6 atoms, 64 k-points, 8 steps): 12 s on 4 vCPUs (Intel Xeon).", "r²SCAN+rVV10 relaxation (6 atoms, 320 k-points, 8 steps): 10 s on 16 vCPUs (Intel Xeon).", "r²SCAN+rVV10 single point with band energies, 3 runs (6 atoms, 64 k-points): from 7 s (bands at 30 k-points) to 20 s (bands at 92 k-points) on 4 vCPUs (Intel Xeon), summing to 35 s.", "Together these used 7.5 vCPU-minutes."]}}